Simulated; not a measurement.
{"formula": "Tl3Cr2NpSe6", "space_group": "C2/m", "property": "electric field gradients and quadrupole couplings", "method": {"name": "r²SCAN+rVV10", "program": "dft", "known_error": "In our tests on 74 crystals, none a known magnet or with a U, 83 quadrupole couplings lay typically 10% from the measured ones, but small ones can be far off, and in four salts with nearly degenerate d orbitals Fe's Mössbauer splittings were mostly 1.6 to 3 times too large."}, "notes": ["The gradients are for atoms at rest. Vzz is the tensor's principal value of largest size. A coupling is the size of eQVzz/h, for the isotope's tabulated quadrupole moment Q (Stone, IAEA, INDC(NDS)-0833, 2021). A site's number counts its element's sites in the structure's order.", "Spin–orbit coupling is left out, which can move the gradients at and beside Tl and Np. In our tests it moved some heavy elements' by next to nothing, and Bi's in Bi₂Se₃ by over half.", "At Tl1, Tl2, Se1 and Se2, a coarser mesh of k-points may change the gradient by up to a quarter, or by 0.04 × 10²¹ V/m² where it is small.", "We haven't compared a gradient at Tl1 and Tl2 with measurement, so the known error doesn't cover it.", "The gradients are those of the magnetic state, whose order, uneven filling of the orbitals or slight distortion can give a site a gradient or an asymmetry that the structure's symmetry forbids. Where it makes a site's atoms differ, the largest is given. An NQR line leaves out the hyperfine field of that order, which would split it.", "The remaining notes are on the crystal's structure and ground state.", "A partly filled 5f shell has several states in r²SCAN, and a calculation can end in one that is up to 0.1 eV per atom above the lowest, with another gap and another ranking of the magnetic orders.", "The ground state's moments on neptunium are the spins alone, without the orbital moments that spin–orbit coupling brings. The real moments on neptunium, and their order, may be quite different, or they may vanish.", "r²SCAN puts the filled 5f levels of neptunium too high and the empty ones too low, which can close a gap, and then makes its magnetic order unreliable.", "Without a U, r²SCAN+rVV10 can turn an insulating sulfide or selenide with moments into a metal, as r²SCAN did GaV₄S₈ in our tests, though most such metals had no gap in HSE06 either.", "r²SCAN+rVV10 can give a metal moments that are too large, or that the real one lacks, and can choose the wrong order."], "caution": "Some of these results are doubtful; see the notes after them.", "structure": {"cell": {"a": 6.735, "b": 11.619, "c": 8.04, "beta": 106.42}, "sites": [["Tl", "2a", 0, 0, 0], ["Tl", "4g", 0, 0.3451, 0], ["Cr", "4h", 0, 0.1669, 0.5], ["Np", "2d", 0, 0.5, 0.5], ["Se", "4i", 0.1986, 0, 0.6862], ["Se", "8j", 0.2476, 0.3181, 0.695]], "relaxed_in": "r²SCAN+rVV10", "starting_structure": "a calculated one from the Alexandria database"}, "values": {"sites": {"Tl1": {"Vzz_1e21_V_per_m2": -14.6, "asymmetry": 0.27}, "Tl2": {"Vzz_1e21_V_per_m2": -10.5, "asymmetry": 0.7}, "Cr": {"Vzz_1e21_V_per_m2": -0.63, "asymmetry": 0.83, "Vzz_axis": "at 51° to its shortest bond (to Se)", "isotope": "53Cr", "quadrupole_coupling_size_MHz": 2.3, "highest_NQR_line_MHz": 1.27}, "Np": {"Vzz_1e21_V_per_m2": null}, "Se1": {"Vzz_1e21_V_per_m2": -12.0, "asymmetry": 0.04}, "Se2": {"Vzz_1e21_V_per_m2": -11.6, "asymmetry": 0.13}}}, "ground_state": {"method": "r²SCAN+rVV10", "program": "dft", "energy_above_hull_meV_per_atom": 36, "magnetic_order": "ferromagnetic", "kind_of_order_is_decided_in_this_method": false}, "notes_on_the_results": {"notes": ["In 10²¹ V/m², Vzz comes out as +9.54 (asymmetry 0.72) at Np. That isn't given as a value, since the f shell may be partly filled, and this calculation can't be relied on for which of its orbitals are filled.", "By Löwdin's projections, Cr's d orbitals hold 4.71 electrons, and dxy + dx²−y² − (dxz + dyz)/2 − dz² is 0.00, with z along the axis of Vzz. These counts move charge from anions to cations, so they compare only between sites with like neighbours, and to about 0.03 electron. A positive imbalance makes Vzz more positive, but uneven p orbitals, which aren't counted, often outweigh it.", "Where the asymmetry is near 1, Vzz's sign and axis say little.", "The remaining notes are on the crystal's structure and ground state.", "The magnetic order is undecided, since the states that were compared may fill their orbitals differently.", "Spin–orbit coupling takes the ground state's density of states at the Fermi level from 0.18 to 0.35 per eV per atom."]}, "run_times": {"this_property": ["r²SCAN+rVV10 single point with electric field gradients, 2 runs (12 atoms, spin-polarised): 3.2 min (288 k-points) and 9.3 min (700 k-points) on 16 vCPUs (Intel Xeon).", "r²SCAN+rVV10 single point (12 atoms, 288 k-points, spin-polarised): 3.8 min on 16 vCPUs (Intel Xeon).", "Together these used 4.4 vCPU-hours."]}}